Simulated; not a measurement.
{"formula": "SrRh2PdGa4", "space_group": "R-3m", "property": "optical response and colour of a metal", "method": {"name": "r²SCAN", "program": "dft", "known_error": "In our tests on 21 metals, its reflectance near 633 nm missed the measured one by 4 percentage points in the median, but by 19 to 28 in copper, TiN and AuAl₂, and in an earlier test by 38 in VN."}, "notes": ["The spectrum is that of independent particles, without local fields or spin–orbit coupling. The free electrons' damping isn't calculated, but taken as 0.1 eV. The transitions between bands are smeared by 0.1 eV, and their lifetimes, which would smooth peaks and dips, are left out.", "A reflectance is a flat surface's at normal incidence, and the colour is that of its mirror reflection in daylight. They and ε are means over polarisations. The film is free-standing and has that mean ε, and the sunlight is AM1.5G. The sphere is far smaller than the wavelength, and a value for a range is a mean over photon energy.", "The lowest plasmon is taken as the first energy at which ε₁ rises through zero with an ε₂ under 2, or under 5 if that zero is sharp. The strongest peak of energy loss can lie far higher. Over 8 eV ε₁ often grazes zero, so the plasmon can be many eV wide, and another zero could have counted. Its energy hasn't been tested against measurement."], "values": {"unscreened_plasma_energy_of_free_electrons_eV": 4.46, "least_unscreened_plasma_energy_over_polarisations_eV": 1.97, "polarisation_of_plasmon_and_onset": "across c", "lowest_plasmon_eV": 13.55, "interband_onset_eV": null, "reflectance_percent": {"450 nm": 44, "550 nm": 53, "633 nm": 60, "650 nm": 59}, "permittivity_at_633_nm": {"ε1": -6.7, "ε2": 14}, "interband_ε2": {"0.5 eV": 46, "0.75 eV": 33, "1 eV": 38, "1.25 eV": 24, "1.5 eV": 21, "2 eV": 13, "3 eV": 7.4, "5 eV": 5.6}, "plasmonic_quality_−ε1/ε2_at_633_nm": 0.47, "colour_CIELAB": {"L*": 78, "a*": 3, "b*": 10, "C*": 11}, "sunlight_absorbed_by_an_opaque_piece_percent": 40, "daylight_through_a_10_nm_film_percent": 38, "width_of_hyperbolic_range_eV": 0.0, "absorption_of_a_small_sphere_in_water_um2_per_um3": {"400 to 700 nm": 25, "700 to 1350 nm": 5.2}, "mean_interband_ε2_from_800_to_2500_nm": 32}, "structure": {"cell": {"a": 4.234, "c": 27.978}, "sites": [["Sr", "3a", 0, 0, 0], ["Rh", "6c", 0, 0, 0.2262], ["Pd", "3b", 0, 0, 0.5], ["Ga", "6c", 0, 0, 0.1314], ["Ga", "6c", 0, 0, 0.4072]], "relaxed_in": "r²SCAN", "starting_structure": "a calculated one from the Alexandria database"}, "ground_state": {"method": "r²SCAN", "program": "dft", "energy_above_hull_meV_per_atom": 93, "magnetic_order": "none"}, "notes_on_the_results": {"notes": ["The free electrons' plasma energy is 4.46 eV (5.3 across c and 2.0 along c). The plasmon is given for light polarised across c, where the crystal conducts best. That polarisation's ε₁ first rises through zero at 4.18 eV, but with an ε₂ of 5.6 that is too damped to count as a plasmon. The lowest zero that is sharp, or has little loss, is the plasmon at 13.55 eV.", "Up to 8 eV, the mean ε₂ of the transitions between bands has a local peak of 7.2 at 7.0 eV. For light polarised across c, the ε₂ of the transitions between bands is already over 1 at 0.3 eV, the lowest energy that is looked at, so no onset is given. A clear window, in which it stays under 1 just above the plasmon, is looked for only where the plasmon lies under 5 eV.", "At 633 nm, depending on the polarisation, it reflects 63% across c and 54% along c, a contrast of 9 points.", "The absorption of a small sphere of it in water has no strong, clear peak between 0.5 and 5 eV, but rises to 57 μm² per μm³ by 5 eV. The sphere's plasmon needs ε₁ near −3.5 and a small ε₂.", "From 2.85 eV to 4.18 eV, ε₁ is negative for one polarisation and positive for another, and that is the widest of several such stretches. But to count as hyperbolic it has to be larger in size than ε₂ in both, and no such range is 0.05 eV wide. Within that stretch it comes nearest at 2.97 eV, where ε is −2.2 + 8.7i across c and 1.4 + 5.3i along c."]}, "run_times": {"this_property": ["r²SCAN single point with independent-particle optics (8 atoms, 400 k-points, 121 bands, k·p interpolation between the k-points): 96 s on 4 vCPUs (Intel Xeon)."]}}